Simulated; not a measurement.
{"subject": "Diffusion of one Co adatom on Ru(0001) under 3% of biaxial compression", "series": ["Adatoms on Ru(0001) under 3% of biaxial compression, in which the adatom changes", "Co adatoms on Ru(0001), under strain, in which the biaxial strain changes"], "substrate": "The cell has Ru₆₄ and one adatom, in 10.46 × 10.46 Å at 60°, and is 21.9 Å high. It was cut from the hcp crystal (a = 2.697 Å in r²SCAN+rVV10, and r²SCAN+rVV10's c/a of 1.577), with close-packed rows along x, and its lowest 32 atoms are held. The clean slab was relaxed in each semilocal method, also from one random shake, which found nothing lower by over 0.02 eV. No other reconstruction was tried, whatever the real face does.", "method": {"r²SCAN+rVV10": "Plane-wave PAW in the DFT code, with a cutoff of 510 eV (the middle of a smooth one), 3 × 3 k-points centred on Γ, Gaussian smearing of 0.15 eV extrapolated to zero, and a dipole correction. Spin is collinear, with a free moment. Each site and saddle is converged to 0.03 eV/Å on DFT's own forces, and each saddle's DFT curvature along its path is negative or nearly zero, unless a doubt says otherwise. Forces had an SCF tolerance of 1e-6 eV an atom, which is looser than the default. Each energy had the default, and the program's search for lower electronic states.", "PBEsol": "Converged in the same way at its own lattice constant (-0.2%), with a cutoff of 420 eV. Its points began at r²SCAN+rVV10's, and it had no search of its own for other sites or paths.", "RPBE": "Converged in the same way at its own lattice constant (+1.4%), with a cutoff of 420 eV. Its points began at r²SCAN+rVV10's, and it had no search of its own for other sites or paths.", "search": "The learned potential PET-OMat-S v1.0.0, corrected to this case's 12 r²SCAN+rVV10 points, proposed the structures. From 6 unlike places it found 2 sites and traced 2 paths between sites, and 4 exchanges with one surface atom, of which DFT followed the lowest if it came within about 0.6 eV of the hops. Every energy here is DFT's, but which sites a saddle joins, and the stability of each point in other directions, rest on that corrected potential. An exchange that DFT didn't follow can still end far below the adatom's lowest site.", "left_out": "The energies have no zero-point or thermal part, and no spin–orbit coupling. The cell is neutral, and the surface has no defects but those named."}, "known_errors": ["No measurement on a strained, capped, alloyed or partly covered metal was compared. Against 87 measured barriers on flat faces, mostly of metals, r²SCAN+rVV10's median error is 26% (0.08 eV), more often too high than too low, which misses our mark of 20%. Between cases that share an adatom or a substrate and differ by over 0.1 eV, it has the right order in 169 of 186 pairs, with a mean error of 47% of the mean difference. The measurements have errors too, and those of different laboratories sometimes differ severalfold. On the 67 that all three have, the median errors are 25% in r²SCAN+rVV10, 26% in PBEsol and 19% in RPBE.", "Against 26 measured adsorption energies of metal atoms, nearly all on metals, r²SCAN+rVV10's median error is 26% (0.53 eV; always guessing the measured median gives 15%), and it binds too strongly in 21. That misses our mark of 10%.", "A harder search from other starts, begun on another potential, was made for 24 random cases of this sort. It changed none of 31 barriers by over 0.03 eV, and 2 more had a value in only one of the searches. Rearranged structures are only met by chance, and it met one over 0.1 eV below the usual search's lowest in 1 of those cases. In one its lowest site was 1.6 eV (20%) higher.", "In 15 random cases on flat metals, two more layers with a finer k-mesh and more vacuum changed barriers by a mean of 0.01 eV (2% of their mean size) and at most 0.03 eV, and adsorption energies by a mean of 0.04 eV (1% or less of their mean size) and at most 0.14 eV. In 1 case the larger cell gave no barrier. In one more the two cells' lowest sites were unlike structures, 2.8 eV apart.", "In 11 random cases on flat metals, a wider cell changed barriers by a mean of 0.01 eV (3% of their mean size) and at most 0.07 eV, and adsorption energies by a mean of 0.04 eV (1% of their mean size) and at most 0.11 eV. In one more the two cells' lowest sites were unlike structures, 1.1 eV apart."], "meanings": "An adsorption energy is from the clean slab and the free atom, and is negative where the atom binds. A barrier for hopping is the highest saddle on the lowest route that was found from the adatom's lowest site to a copy of it, less that site's energy. A structure counts as rearranged, and not as a site, if an atom of the slab has left its place, or if the adatom lies over 2 Å below where it would touch the slab from above (by covalent radii).", "energies_eV": {"barrier for hopping, in the easiest direction": {"r²SCAN+rVV10": 0.149, "PBEsol": 0.258, "RPBE": 0.202}, "adsorption energy": {"r²SCAN+rVV10": -3.92, "PBEsol": -4.635, "RPBE": -3.418}}, "agreement_between_methods": ["The barrier for hopping spans 0.109 eV among these 3 methods, or 54% of their mean size.", "The adsorption energy spans 1.217 eV among these 3 methods, or 30% of their mean size.", "They agree on the sign of each energy that more than one of them gives."], "rates_per_second": {"about": "At 25, 100, 250 and 400 °C, for crossing one copy of that saddle from the site that its barrier counts from, by transition-state theory with no tunnelling or recrossing. Every method takes r²SCAN+rVV10's prefactors, which treat the adatom alone, on a held slab, as a quantum harmonic oscillator. The prefactors haven't been checked against measurements, and an error of 0.1 eV in a barrier changes a rate 49-fold at 25 °C and 5.6-fold at 400 °C.", "hopping, in the easiest direction": {"prefactor": "2.4e12, 2.4e12, 2.4e12, 2.4e12 (from vibrations of 2.9, 2.9 and 6.0 THz at the site, and 3.4 and 6.2 THz across the saddle)", "note": "The barrier is under 3 kT from 400 °C in r²SCAN+rVV10. The motion is then no longer by separate hops, and the rate is only a scale.", "r²SCAN+rVV10": "7.3e9, 2.3e10, 8.8e10, 1.8e11", "PBEsol": "1.0e8, 7.8e8, 7.8e9, 2.8e10", "RPBE": "9.2e8, 4.5e9, 2.7e10, 7.3e10", "fastest_over_slowest": "70, 30, 11, 6.5"}}, "routes_in_r²SCAN+rVV10": {"barrier for hopping, in the easiest direction": "Routes of this height span the whole plane. On the corrected potential one of them has 2 moves, of 1.5 and 1.5 Å, and advances by (1.3, -2.3) Å."}, "sites_and_saddles_in_r²SCAN+rVV10": {"lowest site": {"place": "an hcp hollow (above an atom of the second layer)", "nearest_neighbours_A": "3 Ru at 2.44", "height_over_the_clean_slab's_outermost_atom_A": 1.9, "most_displaced_atom_of_the_slab": "Ru, by 0.06 Å", "adatom's_Bader_charge_e": 0.26, "adatom's_Hirshfeld_moment_muB": 2.13, "cell's_moment_muB": 2.29, "change_in_the_work_function_eV": -0.57, "atoms_around_the_adatom_A": "Co 0.00 0.00 0.00; Ru 1.35 -0.78 -1.87; Ru 0.00 1.56 -1.87; Ru -1.35 -0.78 -1.87; Ru 0.00 -3.02 -1.89; Ru 2.62 1.51 -1.89; Ru -2.62 1.51 -1.89; Ru 0.00 0.00 -4.00"}, "saddle of the hop": {"energy_over_the_lowest_site_eV": 0.149, "place": "a bridge", "nearest_neighbours_A": "2 Ru at 2.39", "height_over_the_clean_slab's_outermost_atom_A": 1.96, "most_displaced_atom_of_the_slab": "Ru, by 0.05 Å", "adatom's_Bader_charge_e": 0.27, "adatom's_Hirshfeld_moment_muB": 2.18, "cell's_moment_muB": 2.33, "change_in_the_work_function_eV": -0.63, "adatom's_rough_share_of_the_motion_along_the_path": 0.98, "atoms_around_the_adatom_A": "Co 0.00 0.00 0.00; Ru -1.36 0.07 -1.97; Ru 1.36 0.07 -1.97; Ru 0.00 -2.17 -1.92; Ru 0.00 2.33 -1.93; Ru -2.62 -2.19 -1.96; Ru 2.62 -2.19 -1.96; Ru 2.62 2.35 -1.96; Ru -2.62 2.35 -1.96; Ru 0.00 0.84 -4.07"}, "other site 1": {"energy_over_the_lowest_site_eV": 0.086, "place": "an fcc hollow (above no atom of the second layer)", "nearest_neighbours_A": "3 Ru at 2.47", "height_over_the_clean_slab's_outermost_atom_A": 1.96, "most_displaced_atom_of_the_slab": "Ru, by 0.03 Å", "adatom's_Bader_charge_e": 0.27, "adatom's_Hirshfeld_moment_muB": 2.13, "cell's_moment_muB": 2.03, "change_in_the_work_function_eV": -0.61, "atoms_around_the_adatom_A": "Co 0.00 0.00 0.00; Ru 1.33 0.77 -1.94; Ru 0.00 -1.53 -1.94; Ru -1.33 0.77 -1.94; Ru 2.61 -1.51 -1.95; Ru 0.00 3.02 -1.95; Ru -2.62 -1.51 -1.95"}}, "clean_surface": {"work_function_eV": {"r²SCAN+rVV10": 5.3, "PBEsol": 5.3, "RPBE": 4.97}, "top_layer's_d_band_centre_from_the_Fermi_level_eV": {"r²SCAN+rVV10": {"Ru": -1.7}}}, "free_atom": {"moment_muB": {"r²SCAN+rVV10": 3.0, "PBEsol": 3.0, "RPBE": 3.0}}, "run_times": ["r²SCAN+rVV10 relaxation of a bulk metal in the DFT code (2 atoms): 12 s on 8 vCPUs (AMD EPYC).", "r²SCAN+rVV10 relaxation of a clean slab (64 atoms): 314 s on 16 vCPUs (AMD EPYC).", "search for sites and paths on the learned potential PET-OMat-S v1.0.0 (65 atoms): 150 s on 8 vCPUs (AMD EPYC).", "r²SCAN+rVV10 single points that steer the search in the DFT code, 3 runs (65 atoms): 324 to 1,010 s each on 16 vCPUs (AMD EPYC, AMD EPYC 9755, Intel Xeon).", "search for sites and paths on the learned potential PET-OMat-S v1.0.0, corrected to the DFT points so far, 3 runs (65 atoms): 80 to 144 s each on 8 vCPUs (AMD EPYC).", "r²SCAN+rVV10 points that settle a minimum, and its search for lower states, in the DFT code, 2 runs (65 atoms): 606 to 1,503 s each on 16 vCPUs (Intel Xeon, Intel Xeon Platinum 8488C).", "r²SCAN+rVV10 points that settle a saddle, and its search for lower states, in the DFT code (65 atoms): 4,128 s on 16 vCPUs (Intel Xeon 6975P-C).", "r²SCAN+rVV10 single point of a clean slab, with the search for lower states, in the DFT code (64 atoms): 529 s on 16 vCPUs (Intel Xeon).", "r²SCAN+rVV10 states of a free atom in the DFT code (1 atoms): 152 s on 8 vCPUs (AMD EPYC).", "r²SCAN+rVV10 single points for the adatom's vibrations in the DFT code, 2 runs (65 atoms): 1,143 to 1,415 s each on 16 vCPUs (AMD EPYC).", "PBEsol relaxation of a bulk metal in the DFT code (2 atoms): 8 s on 8 vCPUs (AMD EPYC).", "PBEsol relaxation of a clean slab, 2 runs (64 atoms): 22 to 298 s each on 16 vCPUs (AMD EPYC).", "PBEsol single point of a clean slab, with the search for lower states, in the DFT code (64 atoms): 291 s on 16 vCPUs (AMD EPYC).", "PBEsol states of a free atom in the DFT code (1 atoms): 26 s on 8 vCPUs (AMD EPYC).", "PBEsol points that settle a minimum, and its search for lower states, in the DFT code, 2 runs (65 atoms): 318 to 352 s each on 16 vCPUs (Intel Xeon).", "PBEsol points that settle a saddle, and its search for lower states, in the DFT code (65 atoms): 393 s on 16 vCPUs (Intel Xeon).", "RPBE relaxation of a bulk metal in the DFT code (2 atoms): 8 s on 8 vCPUs (AMD EPYC).", "RPBE relaxation of a clean slab, 2 runs (64 atoms): 23 to 290 s each on 16 vCPUs (AMD EPYC).", "RPBE single point of a clean slab, with the search for lower states, in the DFT code (64 atoms): 247 s on 16 vCPUs (AMD EPYC).", "RPBE states of a free atom in the DFT code (1 atoms): 30 s on 8 vCPUs (AMD EPYC).", "RPBE points that settle a minimum, and its search for lower states, in the DFT code, 2 runs (65 atoms): 253 to 371 s each on 16 vCPUs (AMD EPYC).", "RPBE points that settle a saddle, and its search for lower states, in the DFT code (65 atoms): 514 s on 16 vCPUs (AMD EPYC)."]}